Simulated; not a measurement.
{"formula": "LiCu3TiS4", "space_group": "P-43m", "property": "an insulator's band gap by Slater's half-occupation idea, a semilocal stand-in for GW", "method": {"name": "the DFT-1/2 method, starting from the crystal as relaxed in r²SCAN", "program": "VASP 6.6.1; Quantum ESPRESSO 7.5 for the free atoms' tabulated potentials", "run_in": "PBEsol-1/2", "in_general": "Ferreira, Marques and Teles's method (2008) adds to PBEsol the change in an atom's potential on losing half an electron, cut off to give the widest gap. It is self-consistent, without spin–orbit coupling. Against Tran and Blaha's measured gaps (2017), ours average 0.3 eV too wide for 32 semiconductors (at worst 1.0), and too narrow for five wide-gap oxides (0.5), seven wide-gap halides (1.0), and copper(I) oxide and halides (0.9). Quantum ESPRESSO's atomic code gives that change in the potential, and VASP the levels. Our own scripts trim the change, add it to the PAW data, choose the shells and radii, and find the band edges.", "caveats": ["The compounds of copper(I) that we compared with measurement have much Cu d at the top too. On average the gaps of three halides and an oxide came out 0.9 eV too narrow, and those of six chalcopyrites with S, Se or Te 0.3 eV.", "Its base functional and its rule for d shells were kept here partly because the alternatives overshot measured gaps further, and this crystal may have been among those compared."]}, "notes": ["In plain PBEsol, the valence top's projection on the atoms' orbitals is 59% Cu d and 37% S p. Half an electron was taken from each of Cu 3d and S 3p."], "values": {"band_gap_in_PBEsol-1/2_in_eV": 2.39, "excess_of_the_least_direct_gap_over_the_band_gap_in_PBEsol-1/2_in_eV": 0.19}, "structure": {"cell": {"a": 5.475}, "sites": [["Li", "1a", 0, 0, 0], ["Cu", "3c", 0, 0.5, 0.5], ["Ti", "1b", 0.5, 0.5, 0.5], ["S", "4e", 0.2603, 0.2603, 0.2603]], "relaxed_in": "r²SCAN", "starting_structure": "a calculated one, made by putting other elements into a structure from the Materials Project or the Crystallography Open Database and relaxing it with the learned potential PET-OMat"}, "notes_on_the_results": {"notes": ["Band gap in PBEsol-1/2, by VASP, on the structure that r²SCAN gave: 2.39 eV, indirect, from R to X. The least direct gap is 2.58 eV, at a point near k = (0.5, 0.5, 0.4). Here k is in the reciprocal axes of the conventional cell.", "The radii were scanned on a coarser k-mesh, where plain PBEsol gives a gap of 1.53 eV. Each shell was scanned with the other kept shells corrected. With Cu 3d's potential cut off at 1.82, 2.13 and 2.49 Å, the gap is 2.34, 2.39 and 2.33 eV, against 1.71 without it, so 2.13 Å was taken. With S 3p's potential cut off at 1.52, 1.78 and 2.08 Å, the gap is 2.35, 2.39 and 2.35 eV, against 2.15 without it, so 1.78 Å was taken.", "With the correction, the projection is 64% Cu d and 33% S p at the valence top, and 70% Ti d, 14% Cu d and 11% S p at the conduction bottom. The compounds of copper(I) that we compared with measurement have much Cu d at the top too. On average the gaps of three halides and an oxide came out 0.9 eV too narrow, and those of six chalcopyrites with S, Se or Te 0.3 eV.", "Band gap in r²SCAN itself, by our DFT code in the ground state: 1.72 eV, indirect, from R to X."]}, "run_times": {"this_calculation": ["VASP, PBEsol-1/2 ground state and band-edge search, with the coarser runs that choose the correction (9 atoms, 54 k-points): 5.6 min on 16 vCPUs (AMD EPYC)."]}}